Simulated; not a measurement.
{"formula": "CdAlRhS4", "space_group": "P4_122", "property": "orbital make-up of the electronic states", "method": {"name": "r²SCAN, with Löwdin's projections of the states", "program": "our DFT code", "known_error": "In our tests on 61 crystals, our DFT code and VASP agreed within 0.05 eV on a centre and 1 point on a share nine times in ten, but another choice of orbitals often changes a share by 10 to 60% of itself, and typically moves a centre by 0.1 eV, or by 0.3 for an early metal's d and 0.7 for a metal's p."}, "notes": ["Our DFT code projects the states on free atoms' orbitals, made orthogonal by Löwdin's method, and our own script averages over energy, so counts and shares are approximate.", "A shell's centre is the mean energy of the middle 80% of its filled states, over all its element's atoms, and its marks are the means around their 10% and 90% points. Its count includes its share of the bonds, so a formally empty shell has one too.", "In our tests against measurement (in arXiv:1505.05245 and arXiv:2007.11150), r²SCAN put the d states of Zn and Cd 1.6 to 3.2 eV too high.", "Energies are from the valence-band top, and states are counted down to −12 eV, or −17 for Cd 4d, Al 3p and S 3p. A shell may have gaps between its marks, so its centre is a mean and needn't be a level. Weight in a distant band can pull a mark far out, and the centre too.", "The shares of the highest filled and the lowest empty state are means over any states that are degenerate with them. Those within 0.3 eV can differ, since a flatter band nearby can outweigh that state.", "The rest of the states lies in shells that aren't named, such as most elements' outer s, or in no orbital, as between the atoms. Most metals' empty p shells aren't projected on, so their neighbours' counts and shares take in part of that weight.", "The remaining notes are on the crystal's structure and ground state.", "The gap in r²SCAN is typically 20 to 30% too narrow, by our tests."], "values": {"filled_shells": {"Cd 4d": {"electrons_per_atom": 10.0, "centre_eV": -7.98, "lower_mark_eV": -8.2, "upper_mark_eV": -7.3}, "Al 3p": {"electrons_per_atom": 1.7, "centre_eV": null, "lower_mark_eV": null, "upper_mark_eV": -1.4}, "Rh 4d": {"electrons_per_atom": 7.8, "centre_eV": -2.07, "lower_mark_eV": -4.6, "upper_mark_eV": -0.4}, "S 3p": {"electrons_per_atom": 4.7, "centre_eV": -2.84, "lower_mark_eV": -5.5, "upper_mark_eV": -0.6}}, "shares_within_0.3_eV_of_the_valence_band_top_percent": {"S 3p": 57, "Rh 4d": 36, "Al 3p": 2, "Cd 4d": 1, "the rest": 3}, "shares_within_0.3_eV_of_the_conduction_band_bottom_percent": {"Rh 4d": 42, "S 3p": 35, "Al 3p": 3, "the rest": 19}, "shares_of_the_highest_filled_state_percent": {"S 3p": 52, "Rh 4d": 40, "Al 3p": 4, "Cd 4d": 1, "the rest": 3}, "shares_of_the_lowest_empty_state_percent": {"Rh 4d": 43, "S 3p": 34, "Al 3p": 3, "the rest": 19}}, "structure": {"cell": {"a": 7.233, "c": 10.233}, "sites": [["Cd", "4c", 0.2576, 0.2576, 0.375], ["Al", "4a", 0, 0.2456, 0], ["Rh", "4b", 0.5, 0.2472, 0], ["S", "8d", 0.0277, 0.2529, 0.7632], ["S", "8d", 0.2521, 0.4635, 0.9818]], "relaxed_in": "r²SCAN", "starting_structure": "a calculated one from the Open Quantum Materials Database"}, "ground_state": {"method": "r²SCAN", "program": "our DFT code", "energy_above_hull_meV_per_atom": 0, "magnetic_order": "none"}, "notes_on_the_results": {"notes": ["Part of Al 3p lies far down, among the s bands, which pull its lower mark down to −13.3 eV, and can pull its centre too, which comes out at −7.25 eV, so neither is given as a value."]}, "run_times": {"this_property": ["Our DFT code, r²SCAN single point with density of states (28 atoms, 48 k-points, 384-point k-mesh for the density of states): 2.0 min on 16 vCPUs (Intel Xeon)."]}}